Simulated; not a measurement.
{"material": "amorphous Ge₃₅Sb₁₃Se₅₂", "family": "infrared chalcogenide glasses", "design": {"base": "Se", "second": "Ge", "second_percent": 35, "third": "Sb", "third_percent": 13, "fourth": null, "fourth_percent": 0}, "nominal_atomic_percent": {"Ge": 35.0, "Sb": 13.0, "Se": 52.0}, "method": "A learned potential (a NEP) cooled 6 melts of about 100 atoms (starting temperature 1200 K) at 0.7 K/ps, under 0.3 GPa, and another, PET-MAD, annealed them. r²SCAN+rVV10 then relaxed each glass's atoms and volume at 0 K. The melts were cooled under a load, which was chosen to bring six trial glasses near their measured densities. So fast a quench leaves more disorder than a real glass has, and the composition may really crystallise or unmix. VASP then calculated the cells in r²SCAN+rVV10 at one k-point, without spin. A cell counts as relaxed if no force is over 0.15 eV/Å. A learned potential proposes how the ions follow a strain or a field, and directions in which it slides are pinned. That can leave one cell's modulus a fifth too high. The moduli are Voigt's averages, an upper bound. Neighbours are counted within 0.4 Å of the sum of their covalent radii but not across four-membered rings, and their means are over the atoms. The mean bond length averages each kind of bond's median. The formation energy is from the elements' crystals and molecules, whose runs had their own cutoff and k-meshes, with no correction. The electrons' responses are plain r²SCAN's. The spectrum is of independent electrons on a finer mesh, with the empty bands raised by HSE06's shift. Tauc's line is fitted where α is 100,000 to 400,000 per cm. The index is at 1550 nm, from that spectrum alone. The index leaves out the defects' absorption, below the Tauc gap or under 0.25 eV in r²SCAN. A nearly gapless cell's index can be a fifth from the others'.", "check_against_measurements": {"summary": "Against measurements on chalcogenide films and glasses, this method's mean error, and its root-mean-square error in a change, were: density 3% low and 4% (32 cases, and 1 with no value); Young's modulus 14% low and 20% (32 cases); index 7% high and 11% (18 cases); dielectric constant κ 4% high and 24% (8 cases, and 2 with no value); Tauc gap 22% low and 29% (27 cases). Over amorphous materials of all sorts, they were 1% high and 2% for 50 bond lengths, and 1% high and 13% for 53 coordination numbers. Between like materials the Tauc gap did no better than predicting no change. There were too few cases to judge dielectric constant κ. No formation energy or thermal conductivity was compared.", "properties": {"density": {"bar": "met", "least_change_taken_as_resolved": "10%"}, "Young's modulus": {"bar": "missed, with an error in a change of 20%, against a bar of 13% and 44% for predicting no change", "least_change_taken_as_resolved": "22%"}, "refractive index": {"bar": "missed, with an error in a change of 11%, against a bar of 3.5% and 22% for predicting no change", "least_change_taken_as_resolved": "13%"}, "mean bond length": {"bar": "missed, with an error in a change of 2.7% among films, against a bar of 2% and 22% for predicting no change", "least_change_taken_as_resolved": "4%"}, "mean coordination number": {"bar": "missed, with an error in a change of 13% (15% among films), against a bar of 10% and 69% for predicting no change", "least_change_taken_as_resolved": "17%"}}, "failed": {"Tauc gap, between like materials": "an error in a change of 29%, against a bar of 9% and 24% for predicting no change"}}, "remarks": ["Tauc's line is fitted to the cells' mean r²SCAN spectrum of independent electrons, raised by that much, where α is 100,000 to 400,000 cm⁻¹."], "density_g_per_cm3": {"mean": 4.875, "standard_error": 0.021, "cells": 6}, "youngs_modulus_gpa": {"mean": 25.584, "standard_error": 0.766, "cells": 6}, "refractive_index": {"mean": 3.322, "standard_error": 0.058, "cells": 4}, "static_dielectric_constant": {"mean": 20.74, "standard_error": 1.277, "cells": 4}, "tauc_gap_ev": {"mean": 1.163, "standard_error": 0.07, "cells": 4}, "mean_coordination": {"mean": 2.893, "standard_error": 0.013, "cells": 6}, "mean_bond_length_angstrom": {"mean": 2.538, "standard_error": 0.005, "cells": 6}, "formation_energy_ev_per_atom": {"mean": -0.134, "standard_error": 0.003, "cells": 6}, "reuss_lower_bound_on_youngs_modulus_gpa": 23.441, "neighbours": {"Ge": {"Ge": {"number": 0.641, "median_distance_angstrom": 2.561}, "Sb": {"number": 0.215, "median_distance_angstrom": 2.726}, "Se": {"number": 2.722, "median_distance_angstrom": 2.469}}, "Sb": {"Ge": {"number": 0.577, "median_distance_angstrom": 2.726}, "Sb": {"number": 0.513, "median_distance_angstrom": 2.925}, "Se": {"number": 2.103, "median_distance_angstrom": 2.668}}, "Se": {"Ge": {"number": 1.83, "median_distance_angstrom": 2.469}, "Sb": {"number": 0.527, "median_distance_angstrom": 2.668}}}, "spectrum": {"note": "Near and below the gap it includes the defect states that so fast a quench leaves.", "photon_energy_ev": [0.2, 0.7, 1.2, 1.7, 2.2, 2.7, 3.2, 3.7, 4.2], "epsilon_2": [0.0, 0.001, 0.61, 3.443, 6.866, 9.798, 11.151, 12.129, 11.997]}, "notes_on_the_results": {"remarks": ["HSE06's highest filled and lowest empty levels at Γ, which may be a defect's, lie 1.00, 1.43, 1.35, 1.38 eV apart in the cells. It puts the six levels on each side of the gap 0.38 eV further apart, on average, than r²SCAN does.", "The cells' own indices are 3.440, 3.168, 3.300, 3.375, and those cells' mean density is 4.863 g/cm³."]}, "run_times": ["melt and quench on a learned NEP in LAMMPS, and an anneal on PET-MAD-S 1.6, 6 runs (96 to 104 atoms): 746 to 789 s each on 4 vCPUs (Intel Xeon).", "r²SCAN+rVV10 relaxation in VASP, 6 runs (96 to 104 atoms): 396 to 1,224 s each on 16 vCPUs (AMD EPYC, Intel Xeon).", "r²SCAN response to a field in VASP, 4 runs (96 to 104 atoms): 1,683 to 3,774 s each on 16 vCPUs (AMD EPYC, Intel Xeon).", "r²SCAN+rVV10 force constants in VASP, 4 runs (96 to 104 atoms): 592 to 822 s each on 16 vCPUs (AMD EPYC, Intel Xeon).", "r²SCAN+rVV10 elastic constants in VASP, 6 runs (96 to 104 atoms): 648 to 1,102 s each on 16 vCPUs (AMD EPYC, Intel Xeon).", "HSE06 levels in VASP, 4 runs (96 to 104 atoms): 113 to 260 s each on 16 vCPUs (AMD EPYC, Intel Xeon).", "r²SCAN optical spectrum in VASP, 4 runs (96 to 104 atoms): 473 to 712 s each on 16 vCPUs (AMD EPYC, Intel Xeon)."]}